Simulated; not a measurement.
{"formula": "C18H14ClN3", "space_group": "P-1", "property": "refractive index and optical absorption", "method": {"name": "r²SCAN+rVV10 by independent particles, moved to HSE06's gap, without excitons, local fields, phonons or spin–orbit coupling", "program": "dft", "known_error": "In our tests on three crystals of molecules or rare-gas atoms the refractive index was 6 to 9% too high, partly because their relaxed cells are denser than the measured ones."}, "notes": ["Local fields, which are strong in a molecule or a molecular ion, would lower the index most along its bonds, and can halve the birefringence.", "The onsets rest on HSE06's gap, which is too narrow in such crystals, and leave out excitons, which lower a real edge and so take back much of that error, or reverse it. In our two tests, that gap lay 0.3 and 0.4 eV above the measured edge of absorption.", "Coordinates of k are in the reciprocal axes of the conventional cell.", "The remaining notes are on the crystal's structure and ground state.", "In a crystal of molecules, the gap in r²SCAN+rVV10 was typically 35 to 45% narrower than by G₀W₀ in our tests."], "structure": {"cell": {"a": 9.293, "b": 9, "c": 9.41, "alpha": 90.49, "beta": 108.14, "gamma": 100.33}, "sites": [["C", "2i", 0.0065, 0.3109, 0.0829], ["C", "2i", 0.108, 0.8159, 0.8937], ["C", "2i", 0.1175, 0.9123, 0.23], ["C", "2i", 0.1419, 0.8584, 0.7658], ["C", "2i", 0.1501, 0.8896, 0.3817], ["C", "2i", 0.2273, 0.8939, 0.1633], ["C", "2i", 0.2337, 0.4142, 0.7907], ["C", "2i", 0.2573, 0.991, 0.803], ["C", "2i", 0.2893, 0.8488, 0.4593], ["C", "2i", 0.2945, 0.0276, 0.9549], ["C", "2i", 0.2953, 0.5219, 0.9109], ["C", "2i", 0.2926, 0.4252, 0.6702], ["C", "2i", 0.3899, 0.8303, 0.3808], ["C", "2i", 0.3981, 0.156, 0.0455], ["C", "2i", 0.4073, 0.2206, 0.1832], ["C", "2i", 0.4138, 0.6386, 0.9065], ["C", "2i", 0.4113, 0.5392, 0.6642], ["C", "2i", 0.4739, 0.6488, 0.7845], ["H", "2i", 0.0114, 0.9461, 0.1657], ["H", "2i", 0.0427, 0.6304, 1.0166], ["H", "2i", 0.0474, 0.3921, 0.1802], ["H", "2i", 0.0672, 0.9047, 0.4374], ["H", "2i", 0.1069, 0.272, 0.0689], ["H", "2i", 0.0872, 0.7976, 0.6576], ["H", "2i", 0.1425, 0.3205, 0.7903], ["H", "2i", 0.2537, 0.513, 1.0065], ["H", "2i", 0.3058, 0.0567, 0.7278], ["H", "2i", 0.3205, 0.8305, 0.5777], ["H", "2i", 0.3355, 0.1811, 0.251], ["H", "2i", 0.4523, 0.5448, 0.5684], ["H", "2i", 0.4994, 0.7968, 0.4364], ["H", "2i", 0.4652, 0.7894, 0.0985], ["N", "2i", 0.2016, 0.9196, 0.0094], ["N", "2i", 0.3602, 0.8517, 0.235], ["N", "2i", 0.494, 0.7579, 0.0076], ["Cl", "2i", 0.2127, 0.2879, 0.5194]], "relaxed_in": "r²SCAN+rVV10", "starting_structure": "a measured one from the Crystallography Open Database"}, "values": {"refractive_index_at_long_wavelengths": 1.86, "electronic_permittivity": 3.47, "refractive_index_at_589_nm": 1.96, "refractive_index_at_589_nm_by_polarisation": {"at 41° from b": 1.65, "at 27° from c": 1.94, "at 51° from b": 2.26}, "birefringence_at_long_wavelengths": 0.46, "birefringence_at_589_nm": 0.611, "abbe_number": 9.6, "onset_of_direct_absorption_at_1_per_μm_eV": 2.96, "onset_above_band_gap_eV": 0.1, "onset_of_direct_absorption_at_10_per_μm_eV": 3.36, "direct_absorption_at_589_nm_per_μm": 0, "efficiency_of_an_ideal_solar_cell_0.5_μm_thick_by_direct_absorption_percent": 4.6}, "ground_state": {"method": "r²SCAN+rVV10", "program": "dft", "energy_above_hull_meV_per_atom": 230, "magnetic_order": "none"}, "notes_on_the_results": {"notes": ["Every transition is moved up by 0.70 eV, which makes the least direct gap 2.88 eV, as in HSE06. The band gap in HSE06 is 2.86 eV, and without phonons nothing is absorbed between the two.", "The transition across r²SCAN+rVV10's least direct gap, at the zone-boundary point k = (0, 0.5, −0.5), is weak: its Kane energy 2|p|²/m is 0.03 eV, as a mean over polarisations. The first transition at that point whose mean Kane energy is 1 eV or more lies 0.79 eV higher.", "Some polarisation reaches 1 per μm at 2.92 eV, and at 3.32 eV all of them do, a spread of 0.40 eV. The first polarisation lies at 41° from c and the last at 35° from a, 71° apart. In between, the strongest absorption falls back to 1.8 per μm, at 3.17 eV.", "Up to 10 eV, the mean ε₂, smoothed by 0.1 eV, has peaks of 5.5 at 3.7 eV, 1.5 at 4.5 eV, 3.2 at 5.5 eV and 3.2 at 6.3 eV.", "Sunlight (AM1.5G) offers 2.7 mA/cm² above the band gap of 2.86 eV, of which a film 500 nm thick on a mirror, with no reflection at its front, absorbs 2.0. With only the radiative loss of a perfect absorber with that gap, a film's efficiency would be 4.6%."]}, "run_times": {"this_property": ["HSE06 single point with band energies (72 atoms, 12 k-points, bands at 6 k-points): 25 s on 32 vCPUs (AMD EPYC).", "r²SCAN+rVV10 single point with independent-particle optics (72 atoms, 3×3×3 k-mesh, 284 bands, k·p interpolation between the k-points): 95 s on 16 vCPUs (Intel Xeon).", "r²SCAN+rVV10 single point with independent-particle optics (72 atoms, 3×3×3 k-mesh, 1 k-point for the optics, 94 empty bands): 59 s on 16 vCPUs (Intel Xeon).", "Together these used 54 vCPU-minutes."]}}